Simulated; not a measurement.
{"formula": "NaSm3GeS7", "space_group": "P6_3", "property": "Pockels effect", "method": {"name": "r²SCAN perturbation theory for χ⁽²⁾, the Raman tensors, the Born charges and the vibrations at Γ, in a clamped cell at 0 K and at low optical frequency", "program": "Our DFT code, with our own scripts for combining those by Veithen, Gonze and Ghosez's formula", "known_error": "In our tests on ten bulk crystals with gaps over 1.5 eV in r²SCAN, a main entry was typically 16% from the measured one and 0.6 to 1.3 times it, but three or four times off against films of AlN and GaN, and other entries were rougher."}, "notes": ["r is in Voigt's notation, with x along a and z along c. Symmetry gives the entries that aren't listed, and all change sign in the inverted crystal.", "Each largest value is over all polarisations of the light and directions of the field. The field's sense, which isn't given, is the one that makes r positive, and its parts' signs follow that.", "A field E changes the refractive index n by −n³rE/2.", "The tests that give the known error had no compound of Sm.", "The remaining notes are on the crystal's structure and ground state.", "Sm is calculated as trivalent, with its 4f electrons held in the core, so their moment and levels are left out. Its PAW file is pslibrary's, regenerated with an added f projector that was set by agreement with VASP.", "Sm's empty 4f level may really lie below the conduction band, and narrow the gap.", "The gap in r²SCAN is usually too narrow, unless a real 4f level lies inside it."], "values": {"largest_r_pm_per_V": 1.45, "largest_n3r_pm_per_V": 24.0, "largest_n3r_over_the_permittivity_along_the_field_pm_per_V": 1.26, "of_the_largest_r": {"light_polarised": "at θ = 90° from z, at any φ", "field": "along c", "electrons_part_pm_per_V": -0.28, "ions_part_pm_per_V": 1.73, "clamped_permittivity_along_the_field": 19.0, "vibrations_that_give_most": [{"frequency_cm-1": 116, "part_pm_per_V": 1.19, "kinetic_energy": "60% on S, 23% on Na and 12% on Sm"}, {"frequency_cm-1": 51, "part_pm_per_V": 0.38, "kinetic_energy": "84% on Sm and 16% on S"}]}, "r_pm_per_V": {"r13": 1.45, "r33": -1.05, "r41": -0.14, "r51": -0.03}, "electrons_parts_pm_per_V": {"r13": -0.28, "r33": 0.01, "r41": 0.0, "r51": -0.27}, "ions_parts_pm_per_V": {"r13": 1.73, "r33": -1.06, "r41": -0.14, "r51": 0.24}, "refractive_indices_for_light_polarised": {"across c": 2.546, "along c": 2.584}}, "structure": {"cell": {"a": 10.135, "c": 5.831}, "sites": [["Na", "2a", 0, 0, 0], ["Sm", "6c", 0.1298, 0.361, 0.2769], ["Ge", "2b", "1/3", "2/3", 0.8605], ["S", "2b", "1/3", "2/3", 0.4856], ["S", "6c", 0.0951, 0.2595, 0.7474], ["S", "6c", 0.1046, 0.5849, 0.017]], "relaxed_in": "r²SCAN", "starting_structure": "a calculated one from the Materials Project"}, "ground_state": {"method": "r²SCAN", "program": "our DFT code", "energy_above_hull_meV_per_atom": 18, "magnetic_order_without_4f_moments": "none"}, "notes_on_the_results": {"notes": ["The electrons' response keeps r²SCAN's own gap, which is about 2.5 eV on its k-mesh, though a mesh can miss the band edges. The cell is clamped, as above its acoustic resonances, so the part that a piezoelectric strain adds is left out.", "The product n³r is largest for about the same light and field as r.", "The ratio of n³r to the clamped permittivity along the field is largest for about the same light and field as r."]}, "run_times": {"this_property": ["Our DFT code, r²SCAN DFPT Raman tensors and χ⁽²⁾ with their ground state (24 atoms, 36 k-points, 288-point k-mesh for the field's response in a reduced basis): 82 min on 32 vCPUs (Intel Xeon).", "Our DFT code, r²SCAN DFPT Γ-point phonons, permittivity and Born charges with their ground state (24 atoms, 45 k-points, 288-point k-mesh for the field's response in a reduced basis): 31 min on 16 vCPUs (Intel Xeon).", "Together these used 52 vCPU-hours."]}}